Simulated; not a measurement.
{"formula": "Mg2Cd2TeSe3", "space_group": "C2", "property": "point defect", "of": {"defect": "Cd vacancy"}, "method": {"name": "r²SCAN+rVV10 supercell at one k-point, searched from several starting structures in PBEsol, corrected for its size, and set against HSE06's band edges", "program": "VASP 6.6.1, with our DFT code for the band edges and the permittivity, and pydefect 0.10.1 for the correction", "known_error": "This sort of defect wasn't checked systematically, but donors' levels deeper than 0.1 eV were 0.4 eV from measured ones on average, and anion vacancies' 0.6 eV, and localised holes were up to 0.8 eV too deep; formation energies were 0.5 eV off for Schottky and Frenkel pairs, nearly all in halides, and a like calculation of neutral oxygen vacancies was 0.8 eV off."}, "notes": ["Charges from +4 to −2 were calculated, in a supercell of 48 atoms whose images lie 11.5 Å apart. There, at one mean-value k-point, away from Γ, VASP relaxed 47 defect structures with PBEsol, and then, with r²SCAN+rVV10, the best at each charge that the defect held. A relaxation stops, often at its first step in the second functional, once it is predicted to gain under 4 meV more in the first or 8 meV in the second, and that gain is counted. One that runs out of steps may have up to 50 meV left. The size correction (after Kumagai and Oba) uses a static permittivity of 8.2 to 8.3 by axis.", "At a charge of 0 or above, the vacancy's holes can bond the anions around it in many ways. So further starting structures brought those anions together, or moved one towards the empty site. The most promising new structures, if any, were also relaxed in r²SCAN+rVV10, and count where it finds them clearly lower. A still lower one isn't ruled out.", "The remaining notes are on the crystal's structure and ground state.", "The gap in r²SCAN+rVV10 is typically 20 to 30% too narrow, by our tests.", "With spin–orbit coupling a gap in r²SCAN+rVV10 is usually too narrow, so it needn't be nearer the real one than the gap without."], "caution": "Some of these results are doubtful; see the notes after them.", "values": {"host_band_gap_eV": 2.38, "stable_charges": [2, -1, -2], "transition_levels": [{"charges": "+2/-1", "above_valence_band_eV": null, "below_conduction_band_eV": null}, {"charges": "-1/-2", "above_valence_band_eV": 1.59, "below_conduction_band_eV": 0.79, "kind": "hole localised at the defect"}], "formation_energy_with_fermi_level_at_valence_band_top_eV": {"+4": 2.07, "+3": 1.44, "+2": 1.18, "0": 2.57, "-1": 3.0, "-2": 4.59}, "formation_energy_with_fermi_level_in_mid_gap_eV": 1.81, "growth_for_these_energies": {"favours_the_defect": "most", "chemical_potentials_from_elements_at_0_K_eV": {"Cd": -1.03}, "in_equilibrium_with": ["the phases into which the crystal would decompose, in its place", "elemental Te", "solid CdTe from the Materials Project"]}, "opposite_growth": {"chemical_potentials_from_elements_at_0_K_eV": {"Cd": 0.0}, "in_equilibrium_with": ["the phases into which the crystal would decompose, in its place", "elemental Cd"], "adds_to_formation_energy_eV": 1.03}, "unpaired_electrons": {"+2": 0, "-1": 1, "-2": 0}, "capture_of_a_carrier": {"charge_before": -1, "captures": "electron", "zero_phonon_line_eV": 0.79, "relaxation_energy_eV": 0.41, "mean_phonon_energy_meV": 22, "huang_rhys_factor": 18.6, "classical_barrier_to_nonradiative_capture_eV": 0.09, "emission_peak_if_radiative_eV": 0.38, "emission_width_at_300_K_eV": 0.36}}, "structure": {"cell": {"a": 13.672, "b": 6.128, "c": 6.129, "beta": 116.44}, "sites": [["Mg", "4c", 0.132, 0, 0.3975], ["Cd", "4c", 0.128, 0.4753, 0.8691], ["Te", "2a", 0, 0.7496, 0], ["Se", "2b", 0, 0.2245, 0.5], ["Se", "4c", 0.25, 0.2359, 0.2595]], "relaxed_in": "r²SCAN+rVV10", "starting_structure": "a calculated one from the Open Quantum Materials Database"}, "ground_state": {"method": "r²SCAN+rVV10", "program": "our DFT code", "energy_above_hull_meV_per_atom": 49, "magnetic_order": "none"}, "notes_on_the_results": {"notes": ["Aligned by the mean electrostatic potential, HSE06's valence-band top lies 0.28 eV below r²SCAN+rVV10's, and its conduction-band bottom 0.14 eV above r²SCAN+rVV10's, whose gap is 1.96 eV with the supercell's settings. These values leave out spin–orbit coupling, which narrows the ground state's gap by 0.15 eV. Unless it is said below, a deep level stays put while those edges move, so its depth changes by that edge's shift.", "The level (+2/−1) isn't settled, since if the localised hole comes out too deep, it comes out too near the valence band. The crossing (+2/−2) doesn't depend on that, and lies 0.85 eV above the valence-band top. At the level (−1/−2) the hole is localised on a single Te (one with 1 Cd and 2 Mg neighbours). Its energy is taken from the orbital that it empties, in the distorted cell with that orbital filled, since r²SCAN would spread it out, and moves with the valence-band top from r²SCAN to HSE06.", "At a charge of −2, its 3 nearest Se (at first 2.66 Å away) move about 0.15 Å inwards, and its nearest Te (at first 2.79 Å away) moves about 0.4 Å inwards. At a charge of +2, one Te atom nearby moves 3.3 Å, into the empty site, and then has 3 Se at 2.73 to 2.77 Å. At a charge of −1 the defect has the localised hole. 70% of its orbital is on one Te. The Te's 2 bonds to Mg, of 2.72 Å, lengthen by 0.10 Å, and its bond to Cd, of 2.75 Å, lengthens by 0.09 Å. The Te moves 0.37 Å relative to those neighbours.", "At a charge of 0 it or the atoms near it can rearrange, but the best such structure that was found misses being stable by 0.18 eV where it comes nearest: its 3 nearest Se (at first 2.66 Å away) move by 0.2 to 0.6 Å inwards, and its nearest Te (at first 2.79 Å away) moves about 0.7 Å inwards, and one Se and one Te have formed a bond of 2.61 Å.", "These energies put the crystal 49 meV per atom above its competing phases of other formulas, so it is taken as level with them, which narrows the chemical potentials' range or fixes them.", "At a charge of −1 the defect can capture an electron from the conduction-band bottom, which frees 0.79 eV. The atoms then move, by 5.7 amu^½ Å in mass-weighted distance, and give 0.41 eV to phonons, so the emission peaks at 0.38 eV. Of that relaxation, 0.09 eV is the correction for the cell's size, mostly for the ions' polarisation beyond it. The motion and its forces are only those within the cell. By the forces that set off that motion, the phonons' mean energy is 22 meV, and so the Huang–Rhys factor is 19. That makes the band 0.23 eV wide at half its height in the cold, and 0.36 eV at 300 K. The two states' parabolas cross 0.09 eV up, which is the classical barrier to capture without light. Any error in HSE06's gap passes into these energies. Stiff modes rule the phonons' mean energy, so the Huang–Rhys factor is a lower bound. In our tests in GaN, this method's emission peaks were 0.15 to 0.9 eV too low.", "These numbers aren't settled, and are only for information. Counted from the valence-band top, the runs put the level (+2/−1) at 0.61 eV.", "With the Fermi level less than 0.09 eV below the conduction-band bottom its energy is below zero, so it would form until it had pushed the Fermi level back.", "The size correction reaches 2.8 eV, so the energy at a charge of +4 is less sure. At a charge of +2 it has in effect become Te on Cd's site beside a vacancy of Te. No barrier to that change was calculated, so a plain vacancy may persist, with other levels. Only the nearest neighbours are listed, so longer bonds may be left out."]}, "run_times": {"this_property": ["Our DFT code, r²SCAN single point, 2 runs (8 atoms): 8 s (36 k-points) and 30 s (200 k-points) on 4 vCPUs.", "Our DFT code, r²SCAN single point with band energies (8 atoms, 36 k-points, bands at 106 k-points): 9 s on 16 vCPUs (AMD EPYC).", "Our DFT code, r²SCAN single point with band energies, 2 runs (8 atoms): 8 s (75 k-points, bands at 4 k-points) and 13 s (36 k-points, bands at 5 k-points) on 4 vCPUs.", "Our DFT code, HSE06 single point (8 atoms, 48 k-points): 44 s on 16 vCPUs (AMD EPYC).", "Our DFT code, r²SCAN DFPT Γ-point phonons, permittivity and Born charges with their ground state (8 atoms, 72 k-points, 7×7×7 k-mesh for the density and further k-points of its own for the field's response): 2.6 min on 16 vCPUs (AMD EPYC).", "pydefect, finite-size charge corrections, 47 runs: 2 to 4 s each on 4 vCPUs (AMD EPYC), summing to 2.4 min.", "Its runs, timed or not, include those on the perfect crystal, and any on an element, but not those behind its hull of competing phases."]}}